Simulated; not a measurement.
{"formula": "Sm3Co6Sn5", "space_group": "Immm", "property": "Bader charges", "method": {"name": "r²SCAN, with Bader's analysis of the density", "program": "our DFT code", "known_error": "In our tests on ten compounds of lanthanides with 4f in the core, our DFT code's charge on the lanthanide was 0.03 to 0.08 e higher than VASP's, and no other element's differed by more."}, "notes": ["Sites are numbered by element in the order of the structure's list, and are given only where an element's atoms differ by 0.05 e or more.", "A Bader charge is not an oxidation state: in a salt it's usually smaller, and in an alloy it also counts how the atoms share the space.", "Our own script averages the atoms' charges, and gives any maximum of the density on a bond between two like atoms of a non-metal or metalloid to those atoms.", "Electrons between the atoms, as in an electride, count as an atom's unless the density has a maximum there.", "The values leave out spin–orbit coupling.", "The remaining notes are on the crystal's structure and ground state.", "Sm is calculated as trivalent, with its 4f electrons held in the core, so their moment and levels are left out. Its PAW file is pslibrary's, regenerated with an added f projector that was set by agreement with VASP.", "r²SCAN puts the magnetic metals Cr, Fe and Co too low in energy beside many of their compounds, so one that has been made can seem unstable, most of all where that element is among its competing phases.", "The ground state's values with spin–orbit coupling are our DFT code's without it, plus the changes that VASP finds in r²SCAN, since our DFT code can't add it with our PAW files that hold 4f electrons in the core.", "r²SCAN can give a metal moments that are too large, or that the real one lacks, and can choose the wrong order."], "structure": {"cell": {"a": 4.268, "b": 9.911, "c": 12.644}, "sites": [["Sm", "2a", 0, 0, 0], ["Sm", "4i", 0, 0, 0.317], ["Co", "4h", 0, 0.207, 0.5], ["Co", "8l", 0, 0.2747, 0.1069], ["Sn", "2d", 0.5, 0, 0.5], ["Sn", "8l", 0, 0.3426, 0.3228]], "relaxed_in": "r²SCAN", "starting_structure": "a calculated one from the Materials Project"}, "values": {"mean_charges_e": {"Sm": 1.46, "Co": -0.34, "Sn": -0.47}, "charges_of_unlike_sites_e": {"Sm1": 1.51, "Sm2": 1.44, "Co1": -0.17, "Co2": -0.42}, "mean_basin_volumes_Å3": {"Sm": 18.9, "Co": 14.9, "Sn": 24.2}}, "ground_state": {"method": "r²SCAN", "program": "our DFT code", "energy_above_hull_meV_per_atom": 83, "magnetic_order_without_4f_moments": "antiferromagnetic"}, "run_times": {"this_property": ["Our DFT code, r²SCAN single point with Bader charges (28 atoms, 162 k-points, spin-polarised): 3.9 min on 16 vCPUs (AMD EPYC)."]}}